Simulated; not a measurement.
{"formula": "TiPd12Sb3", "space_group": "P4/mmm", "property": "optical response and colour of a metal", "method": {"name": "r²SCAN", "program": "dft", "known_error": "In our tests on 21 metals, its reflectance near 633 nm missed the measured one by 4 percentage points in the median, but by 19 to 28 in copper, TiN and AuAl₂, and in an earlier test by 38 in VN."}, "notes": ["The spectrum is that of independent particles, without local fields or spin–orbit coupling. The free electrons' damping isn't calculated, but taken as 0.1 eV. The transitions between bands are smeared by 0.1 eV, and their lifetimes, which would smooth peaks and dips, are left out.", "A reflectance is a flat surface's at normal incidence, and the colour is that of its mirror reflection in daylight. They and ε are means over polarisations. The film is free-standing and has that mean ε, and the sunlight is AM1.5G. The sphere is far smaller than the wavelength, and a value for a range is a mean over photon energy.", "The lowest plasmon is taken as the first energy at which ε₁ rises through zero with an ε₂ under 2, or under 5 if that zero is sharp."], "values": {"unscreened_plasma_energy_of_free_electrons_eV": 3.06, "least_unscreened_plasma_energy_over_polarisations_eV": 2.41, "polarisation_of_plasmon_and_onset": "across c", "lowest_plasmon_eV": null, "interband_onset_eV": null, "reflectance_percent": {"450 nm": 60, "550 nm": 63, "633 nm": 64, "650 nm": 63}, "permittivity_at_633_nm": {"ε1": -3.8, "ε2": 35}, "interband_ε2": {"0.5 eV": 55, "0.75 eV": 46, "1 eV": 39, "1.25 eV": 29, "1.5 eV": 35, "2 eV": 33, "3 eV": 15, "5 eV": 7.4}, "plasmonic_quality_−ε1/ε2_at_633_nm": 0.11, "colour_CIELAB": {"L*": 83, "a*": 1, "b*": 3, "C*": 3}, "sunlight_absorbed_by_an_opaque_piece_percent": 38, "daylight_through_a_10_nm_film_percent": 16, "width_of_hyperbolic_range_eV": 0.0, "absorption_of_a_small_sphere_in_water_um2_per_um3": {"400 to 700 nm": 13, "700 to 1350 nm": 3.9}, "mean_interband_ε2_from_800_to_2500_nm": 39}, "structure": {"cell": {"a": 3.988, "c": 15.978}, "sites": [["Ti", "1a", 0, 0, 0], ["Pd", "1c", 0.5, 0.5, 0], ["Pd", "1d", 0.5, 0.5, 0.5], ["Pd", "2h", 0.5, 0.5, 0.2455], ["Pd", "4i", 0, 0.5, 0.1169], ["Pd", "4i", 0, 0.5, 0.3726], ["Sb", "1b", 0, 0, 0.5], ["Sb", "2g", 0, 0, 0.2464]], "relaxed_in": "r²SCAN", "starting_structure": "a calculated one from the Alexandria database"}, "ground_state": {"method": "r²SCAN", "program": "dft", "energy_above_hull_meV_per_atom": 58, "magnetic_order": "none"}, "notes_on_the_results": {"notes": ["The free electrons' plasma energy is 3.06 eV (3.3 across c and 2.4 along c). The plasmon is given for light polarised across c, where the crystal conducts best. That polarisation's ε₁ first rises through zero at 0.80 eV, but with an ε₂ of 40 that is too damped to count as a plasmon. That polarisation has no plasmon up to 24 eV.", "For light polarised across c, the ε₂ of the transitions between bands is already over 1 at 0.3 eV, the lowest energy that is looked at, so no onset is given.", "At 633 nm, depending on the polarisation, it reflects 65% across c and 62% along c, a contrast of 3 points.", "The absorption of a small sphere of it in water has no strong, clear peak between 0.5 and 5 eV, but rises to 67 μm² per μm³ by 5 eV. The sphere's plasmon needs ε₁ near −3.5 and a small ε₂.", "From 0.89 eV to 1.32 eV, ε₁ is negative for one polarisation and positive for another, and that is the widest of several such stretches. But to count as hyperbolic it has to be larger in size than ε₂ in both, and no such range is 0.05 eV wide. Within that stretch it comes nearest at 1.11 eV, where ε is 5.5 + 31i across c and −6.5 + 39i along c."]}, "run_times": {"this_property": ["r²SCAN single point with independent-particle optics (16 atoms, 256 k-points, 128-point k-mesh for the optics, 283 bands, k·p interpolation between the k-points): 4.7 min on 4 vCPUs (Intel Xeon)."]}}